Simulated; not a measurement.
{"formula": "GaPO3S", "space_group": "P1", "property": "band gap", "method": {"name": "HSE06, without phonons or spin–orbit coupling, but for the values that name the coupling", "program": "dft"}, "notes": ["Coordinates of k are in the reciprocal axes of the conventional cell."], "structure": {"cell": {"a": 4.85, "b": 5.02, "c": 5.343, "alpha": 113.94, "beta": 92.69, "gamma": 117.66}, "sites": [["Ga", "1a", 0, 0, 0], ["P", "1a", 0.7447, 0.4918, 0.2382], ["O", "1a", 0.4117, 0.2733, 0.2646], ["O", "1a", 0.7332, 0.7451, 0.1532], ["O", "1a", 0.8479, 0.2773, 0.0122], ["S", "1a", 0.1071, 0.7341, 0.6072]], "relaxed_in": "r²SCAN", "starting_structure": "a calculated one from the Open Quantum Materials Database"}, "values": {"band_gap_eV": 5.16, "gap_type": "indirect", "valence_top_at": "zone-boundary point k = (0.5, 0, −0.5)", "conduction_bottom_at": "Γ", "least_direct_gap_eV": 5.32, "least_direct_gap_at": "Γ", "band_gap_with_spin_orbit_eV": 5.16}, "ground_state": {"method": "r²SCAN", "program": "dft", "energy_above_hull_meV_per_atom": 57, "band_gap_eV": 4.27, "magnetic_order": "none"}, "notes_on_the_results": {"notes": ["Spin–orbit coupling doesn't change the gap in r²SCAN on this structure, and so is taken not to change HSE06's."], "on_the_method": {"known_error": "In our tests on crystals other than halides to which it gave 4 to 6 eV, HSE06 missed 14 measured band gaps by 0.4 eV on average, nearly always too narrow, and 28 edges of absorption by as much, either way."}}, "run_times": {"this_property": ["HSE06 single point with band energies (6 atoms, 60 k-points, bands at 6 k-points): 13 s on 16 vCPUs (AMD EPYC).", "r²SCAN+SOC single point with band energies (6 atoms, 100 k-points, with a search for the band edges over many further k-points): 16 s on 16 vCPUs (AMD EPYC).", "Together these used 7.7 vCPU-minutes.", "Of these, the runs added for a study of the band edges with spin–orbit coupling (methods run: r²SCAN+SOC) used 4.3 vCPU-minutes.", "A calculation may also rest on runs that weren't added for it."]}}